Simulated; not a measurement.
{"formula": "CsPaV2O7", "space_group": "P4/mmm", "property": "magnetic ground state among collinear orders", "method": {"name": "r²SCAN", "program": "dft", "known_error": "On insulators without a U in our tests, it told rightly whether a magnet has a net moment or is an antiferromagnet in 124 of 135, missed measured ordered moments by 0.4 μB on average, and gave an order to 9 of 22 that really have none. Its competing phases and elements may have used any of our builds. Put on one zero, their energies agreed within 0.13 meV per atom in nine of ten, but about one magnetic run in fifty ended in another state."}, "notes": ["The moments are spins alone, and a site's is that within a sphere whose radius is about 0.4 of its atom's shortest bond.", "A label such as O2 counts that element's sites, in the structure's order.", "The values with spin–orbit coupling rest on a further run, with no atom moved and the spins started along c. All the others leave it out.", "Few compounds of Pa have been made, so a missing competing phase is likelier than usual."], "caution": "Some of these results are doubtful; see the notes after them.", "structure": {"cell": {"a": 3.754, "c": 10.808}, "sites": [["Cs", "1a", 0, 0, 0], ["Pa", "1b", 0, 0, 0.5], ["V", "2h", 0.5, 0.5, 0.3053], ["O", "1d", 0.5, 0.5, 0.5], ["O", "2h", 0.5, 0.5, 0.1535], ["O", "4i", 0, 0.5, 0.3558]], "relaxed_in": "r²SCAN", "starting_structure": "a calculated one from the Alexandria database"}, "values": {"magnetic_order": "antiferromagnetic", "kind_of_order_is_decided_in_this_method": true, "net_moment_μB_per_formula_unit": 0.0, "site_moments_μB": {"V": [0.63, -0.63], "O2": [0.08, -0.08]}, "with_spin_orbit": {"sizes_of_spin_moments_μB": {"V": 0.62}}, "without_it_on_the_same_k_points": {"sizes_of_spin_moments_μB": {"V": 0.63}}, "list_of_orders": [{"order": "the ground state's order (spins opposed in all of the V–V pairs at 3.75 Å, none at 4.23 Å and all at 6.60 Å)", "energy_meV_per_magnetic_atom": -44}, {"order": "spins opposed in all of the V–V pairs at 3.75 Å, none at 4.23 Å and none at 6.60 Å", "energy_meV_per_magnetic_atom": -44}, {"order": "spins opposed in all of the V–V pairs at 3.75 Å, all at 4.23 Å and all at 6.60 Å", "energy_meV_per_magnetic_atom": -43}, {"order": "spins opposed in all of the V–V pairs at 3.75 Å, all at 4.23 Å and none at 6.60 Å", "energy_meV_per_magnetic_atom": -43}, {"order": "parallel spins (0.2 μB on Pa)", "energy_meV_per_magnetic_atom": 0}]}, "ground_state": {"method": "r²SCAN", "program": "dft", "energy_above_hull_meV_per_atom": 89}, "notes_on_the_results": {"notes": ["By their coarse meshes of k-points, the list's energies can be several meV off.", "Spins are opposed in all of the V–V pairs at 3.75 Å and in none at 4.21 Å. The spins form (111) layers 1.0 to 1.6 Å apart, two up and two down. The pairs that O bridges at over 140° are V–O–V at 3.75 Å (148°), all opposed; and V–O–V at 4.21 Å (180°), all parallel.", "This is the lowest state found from 15 collinear starts. The list's distances and energies, per V, are from rougher runs with fewer k-points, on the structure relaxed from parallel spins. With the two compared states relaxed and with the full k-points, this state lies 45 meV per V below parallel spins. The list leaves out further states, from −19.6 up.", "Without a U, the gap in r²SCAN of a compound with moments on an open d shell can be several times too narrow."]}}